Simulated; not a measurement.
{"formula": "LaInOSe2", "space_group": "P4/nmm", "property": "spin–orbit splittings at the band edges", "method": {"name": "r²SCAN with spin–orbit coupling", "program": "dft", "known_error": "In our tests on 11 semiconductors with no atom heavier than tellurium, r²SCAN's split-off energies were typically 5% under the measured ones (in Carrier and Wei, arXiv:cond-mat/0403409), while its gaps are usually too narrow, and its spin splittings have had only one test against measurement (Sakano et al., arXiv:1205.3005)."}, "notes": ["The bands, and so the gap, were made self-consistent with spin–orbit coupling, with no atom moved.", "The crystal has an inversion, which with time reversal keeps every level twofold, so no band's spins are split.", "The remaining notes are on the crystal's structure and ground state.", "The gap in r²SCAN is typically 20 to 30% too narrow, by our tests."], "structure": {"origin_choice": 2, "cell": {"a": 4.134, "c": 13.49}, "sites": [["La", "2c", 0.25, 0.25, 0.0901], ["In", "2c", 0.25, 0.25, 0.6085], ["O", "2a", 0.75, 0.25, 0], ["Se", "2c", 0.25, 0.25, 0.4129], ["Se", "2c", 0.25, 0.25, 0.7944]], "relaxed_in": "r²SCAN", "starting_structure": "a calculated one, made by putting other elements into a structure from the Materials Project or the Crystallography Open Database and relaxing it with the learned potential PET-OMat"}, "values": {"r²SCAN_gap_without_the_coupling_eV": 1.18, "r²SCAN_gap_with_the_coupling_eV": 1.05, "valence_top_at": "Γ", "conduction_bottom_at": "Z", "valence_spin_splitting_meV": 0, "valence_spin_splitting_coefficient_α_eV_Å": 0, "conduction_spin_splitting_meV": 0, "conduction_spin_splitting_coefficient_α_eV_Å": 0}, "ground_state": {"method": "r²SCAN", "program": "dft", "energy_above_hull_meV_per_atom": 0, "magnetic_order": "none"}, "notes_on_the_results": {"notes": ["Without the coupling, neither edge is a threefold level that lies clear of the other bands, so no split-off energy is given."]}, "run_times": {"this_property": ["r²SCAN+SOC single point with band energies (10 atoms, 36 k-points, with a search for the band edges over many further k-points): 11 s on 16 vCPUs (AMD EPYC)."]}}